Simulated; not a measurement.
{"formula": "K2As3", "space_group": "Fmmm", "property": "effective masses", "method": {"name": "r²SCAN+rVV10 without spin–orbit coupling or phonons, as the bare bands' conductivity masses, averaged over each edge's carriers at 300 K", "program": "The DFT code and BoltzTraP2 26.3.1", "known_error": "In our tests against HSE06 with spin–orbit coupling, r²SCAN's mean masses were 8% off for the electrons of 12 semiconductors and 13% off for the holes of nine, which were mostly too light."}, "notes": ["A carrier's mass is the harmonic mean over directions.", "The distance to the next band is the least at one k-point, among the states within 0.1 eV of the edge.", "Coordinates of k are in the reciprocal axes of the conventional cell."], "caution": "Some of these results are doubtful; see the notes after them.", "values": {"electron_mass_mₑ": 1.1, "electron_masses_by_direction_mₑ": {"along a": 0.75, "along c": 0.94, "along b": 4.3}, "electron_density_of_states_mass_mₑ": 2.4, "effective_density_of_conduction_states_at_300_K_per_cm3": 9.2e+19, "conduction_bottom_at": "near k = (0.16, 1, 0)", "distance_to_the_next_conduction_band_eV": 0.0, "hole_mass_mₑ": 0.55, "hole_masses_by_direction_mₑ": {"along b": 0.39, "along a": 0.41, "along c": 2.4}, "hole_density_of_states_mass_mₑ": 0.65, "effective_density_of_valence_states_at_300_K_per_cm3": 1.3e+19, "valence_top_at": "zone-boundary point k = (0, 1, 0)", "distance_to_the_next_valence_band_eV": 0.74}, "structure": {"cell": {"a": 8.597, "b": 9.781, "c": 14.655}, "sites": [["K", "8f", 0.25, 0.25, 0.25], ["K", "8h", 0, 0.2457, 0], ["As", "8i", 0, 0, 0.3366], ["As", "16n", 0.2411, 0, 0.4185]], "relaxed_in": "r²SCAN+rVV10", "starting_structure": "a calculated one, made by putting other elements into a structure from the Materials Project or the Crystallography Open Database and relaxing it with the learned potential PET-OMat"}, "ground_state": {"method": "r²SCAN+rVV10", "program": "dft", "energy_above_hull_meV_per_atom": 0, "magnetic_order": "none"}, "notes_on_the_results": {"notes": ["HSE06 puts the conduction bottom near k = (0, 0.67, 0), so the electrons' masses may differ from these.", "The remaining notes are on the crystal's structure and ground state.", "At its size, the gap in r²SCAN+rVV10 is typically 20 to 40% too narrow, by our tests, and can be under half the real one."]}, "run_times": {"this_property": ["r²SCAN+rVV10 single point with band energies, 6 runs (10 atoms, 75 k-points): from 12 s (bands at 40 k-points) to 35 s (bands at 320 k-points) on 16 vCPUs (Intel Xeon), summing to 2.0 min.", "r²SCAN+rVV10 single point with band energies (10 atoms, 75 k-points, bands at 1 k-point): 12 s on 4 vCPUs (Intel Xeon).", "BoltzTraP2, band interpolation and Boltzmann transport (10 atoms, 4 bands, 757 irreducible k-points): 18 s on 4 vCPUs (Intel Xeon).", "Together these used 34 vCPU-minutes."]}}